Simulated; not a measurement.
{"step": "Ti(CH3CH(CH3)O)3N* → Ti(CH3CH(CH3)O)3* + N*", "face": "TiN(100)", "about": "Part of a network of reactions for the thermal atomic layer deposition of TiN on itself. The slab was cut from the crystal at rev-vdW-DF2's lattice (a = 4.230 Å), and is 6.4 Å thick, with its lowest 50% of atoms held and N and Ti outermost. In rev-vdW-DF2 it had the lowest surface energy of 6 endings with the film's own formula, of 6 low-index faces that aren't polar, each in its smallest cell. In rev-vdW-DF2's tests of this slab with Cl, CO and an adatom, a finer k-mesh than the energies' moved an energy of adsorption by up to 0.03 eV (1.4%), a wider cell (where the site was the same) by 0.010 eV (0.5%), and more held layers by 0.12 eV (6.2%), where the percentages are of those energies' mean size. Its low work function can bring the program's warning of density in the vacuum, but 7.5 Å more vacuum moved the energies of NH₃, NH₂ and Br by under 0.001 eV (0.1% of their binding). Vibrations are taken on a rigid slab, so by the reduced mass the stretch of a bond to one of its N, other than H's, can be a quarter or more too low.", "method": "Plane-wave PAW DFT in our DFT code. rev-vdW-DF2 made the structures and vibrations, from starts that learned potentials proposed, and r²SCAN+rVV10, optB88-vdW and RPBE are single points on those structures. optB88-vdW is close kin to rev-vdW-DF2, so their agreement shows little, and RPBE has no dispersion, so it binds large fragments too weakly. A star marks what is adsorbed. Each fragment is alone in its cell on a clean face, where a film that grows is crowded and rough. Energies are electronic, with no zero-point energy unless they say so. The slab is Ti60N60, with its lowest 60 atoms held, in a cell of 1.34 nm² by 25 Å, with a dipole correction. Its k-mesh is 2×2 shifted for structures and 2×2 shifted for energies, which are extrapolated from a Gaussian smearing of 0.2 eV. Each energy had a search for lower electronic states. rev-vdW-DF2's also tested for a magnet, and the other methods have spin only where it found one. Wavenumbers are with the slab held still, so by the reduced mass the stretch of a bond to one of its atoms is too low, by up to about half where that atom is much the lighter. Reactants and products are each at their lowest found, and apart, from runs that aren't among those timed here. Atoms count as bonded within 1.22 times the sum of their covalent radii plus 0.1 Å, and hollows of different stacking aren't told apart.", "search": "The learned potential PET-MAD began 18 scans and 40 guesses with the bonds half made, and refined the lowest, which it also tried at 24 other places. Another learned potential climbed from 32 copies of the lowest tops. DFT tried 3 of the lowest paths, and a lower one may exist. Moves between sites and conformers are taken to be faster than the step. One calculator jumped between all these structures, which is the likely cause of any warning on its trajectory's energy.", "known_errors": ["Against 15 barriers of small molecules on Ru, Rh, Ir and NiAl, derived from measurements (three are those of functionals that match molecular beams, one of them RPBE), the mean absolute error was 0.41 eV (46% of the mean size) in rev-vdW-DF2, 0.50 (55%) in r²SCAN+rVV10, 0.35 (39%) in optB88-vdW and 0.16 (18%) in RPBE. On average rev-vdW-DF2 put the 7 from the gas 0.56 eV (77%) too low, the 5 splittings on the surface 0.29 eV (31%) too low and the 3 recombinations 0.28 eV (22%) too high. In rev-vdW-DF2, 29 differences between them of over 0.2 eV (0.87 on average) were 58% off, and 86% had the right sign. So rev-vdW-DF2 missed our pass mark (0.2 eV and 25%, with differences under 50% off and 85% right in sign). RPBE met it. Trends between faces are barely tested. No measured case had a halogen, a precursor or a large ligand, or was on Mo or a silicide.", "In all 26 whole reactions that were checked against tabulated enthalpies (of metal halides, carbonyls and RuO₄), all four methods put the way from the gaseous precursor to the film too far uphill, by a mean 1.6 to 1.9 eV a molecule (47% to 57% of the mean size). Their spread doesn't show this error, and how it's shared among the steps is unknown.", "A random 162 steps were searched again on PET-MAD alone, about three times as hard and from another seed. In rev-vdW-DF2 its top was over 0.1 eV lower (about 14% of a typical barrier) in 24, and that much higher in 11. Only 10 of the lower ones were converged saddles that lead to the products, and those were at most 0.5 eV lower.", "As a test of the program alone, VASP made r²SCAN+rVV10 single points on the same structures for 1099 steps of smaller fragments without spin. Its barriers differed from our DFT code's by a mean 0.004 eV (0.6% of their mean size), and by at most 0.03."], "outcome": "The top is a saddle that was converged on DFT's forces, with a negative curvature along its mode. DFT relaxations from its two sides gave the structures before and after it. Those could stop at 0.05 eV/Å, so either may be a shelf and no true minimum.", "top_above_the_reactants_eV": {"rev-vdW-DF2": 2.35, "r²SCAN+rVV10": 2.8, "optB88-vdW": 2.53, "RPBE": 2.16, "range": "0.64 eV, 26% of their mean size (0.45 eV without RPBE)"}, "reaction_energy_eV": {"rev-vdW-DF2": 2.33, "r²SCAN+rVV10": 2.79, "optB88-vdW": 2.52, "RPBE": 1.92, "range": "0.87 eV, 36% of their mean size (0.46 eV without RPBE)", "signs": "agree"}, "rates": {"about": "By transition-state theory, at kT/h over the highest in free energy of the top and the two sides, with no tunnelling, diffusion or count of equivalent paths. Where two fragments meet, a constant is per site, and is to be multiplied by both coverages. The adsorbate's atoms vibrate harmonically on a rigid slab, with imaginary modes and those under 50 cm⁻¹ raised to that, which understates the entropy of what is loosely bound.", "°C": [200, 300, 400], "forward": {"rev-vdW-DF2_zero_point_change_to_the_top_eV": -0.02, "rev-vdW-DF2_prefactor_over_the_top_at_300_°C_per_s": "1.6e+13", "log10_rate_constant_per_s": {"rev-vdW-DF2": [-11.7, -7.3, -4.2], "r²SCAN+rVV10": [-16.4, -11.2, -7.5], "optB88-vdW": [-13.6, -8.9, -5.5], "RPBE": [-9.6, -5.6, -2.8], "range": [6.8, 5.6, 4.7], "range_without_RPBE": [4.7, 3.9, 3.3]}}, "backward": {"rev-vdW-DF2_zero_point_change_to_the_top_eV": -0.02, "rev-vdW-DF2_prefactor_over_the_top_at_300_°C_per_s": "6.4e+11", "log10_rate_constant_per_s": {"rev-vdW-DF2": [11.8, 11.8, 11.8], "r²SCAN+rVV10": [12.0, 11.9, 11.9], "optB88-vdW": [11.9, 11.9, 11.9], "RPBE": [9.5, 9.9, 10.2], "range": [2.5, 2.0, 1.7], "range_without_RPBE": [0.2, 0.1, 0.1]}}}, "in_rev-vdW-DF2": {"apart": {"Ti(CH3CH(CH3)O)3N*": "Ti to 1 N and 4 Ti; O to 1 Ti (×3); N to 1 Ti", "Ti(CH3CH(CH3)O)3*": "Ti to 1 N and 4 Ti; O to 1 Ti (×2)", "N*": "N to 1 N and 2 Ti"}, "along_the_path": {"before": {"eV_against_the_top_on_the_structures_mesh": -0.08, "parting_Ti1–N35_Å": 1.98, "bonded": "Ti to 1 N and 4 Ti; O to 1 Ti (×2); N to 1 N and 2 Ti"}, "top": {"eV_against_the_top_on_the_structures_mesh": 0.0, "parting_Ti1–N35_Å": 2.13, "bonded": "Ti to 1 N and 4 Ti; O to 1 Ti (×2); N to 1 N and 1 Ti"}, "after": {"eV_against_the_top_on_the_structures_mesh": -0.24, "parting_Ti1–N35_Å": 3.23, "bonded": "Ti to 1 N and 4 Ti; O to 1 Ti (×2); N to 1 N and 2 Ti"}}, "at_the_top": {"bonds_to_the_slab_Å": {"Ti1–N(s)": [1.99], "Ti1–Ti(s)": [2.75, 2.88, 3.17, 3.39], "O23–Ti(s)": [2.18], "O34–Ti(s)": [2.09], "N35–N(s)": [1.41], "N35–Ti(s)": [2.01]}, "own_bonds_Å": {"C2–C6": 1.52, "C6–C8": 1.52, "Ti1–O12": 1.83, "C6–O12": 1.42, "C13–C17": 1.53, "C17–C19": 1.52, "Ti1–O23": 1.96, "C17–O23": 1.43, "C24–C28": 1.52, "C28–C30": 1.52, "Ti1–O34": 2.06, "C28–O34": 1.43, "Ti1–N35": 2.13}, "bader_charge_e": -0.8, "bader_charges_e": {"Ti1": 1.95, "C2": 0.03, "C6": 0.55, "C8": 0.02, "O12": -1.13, "C13": 0.01, "C17": 0.54, "C19": 0.02, "O23": -1.14, "C24": 0.03, "C28": 0.53, "C30": 0.02, "O34": -1.17, "N35": -0.84}, "work_function_eV": {"clean": 3.18, "with_it": 3.06}, "d_band_centre_of_the_bonded_atoms_when_clean_eV": 0.79, "largest_move_of_a_slab_atom_Å": 0.23, "wavenumbers_cm-1": "38 40 45 52 59 67 77 82 89 98 113 143 151 168 172 180 197 212 220 232 247 261 266 274 306 329 331 348 391 401 429 430 438 474 494 522 541 594 644 818 822 840 881 888 891 909 909 911 934 942 986 1095 1106 1111 1112 1114 1115 1141 1144 1145 1277 1293 1295 1303 1305 1317 1333 1337 1338 1352 1355 1359 1413 1417 1421 1423 1429 1431 1434 1435 1438 1442 1452 1454 2778 2821 2832 2919 2923 2925 2929 2937 2939 2986 2988 2989 2998 3001 3002 3007 3009 3014 3015 3016 3018", "structure_Å": "Ti1 0.00 0.00 1.95; C2 0.13 3.05 4.61; H3 0.04 4.12 4.86; H4 1.19 2.82 4.44; H5 -0.22 2.46 5.47; C6 -0.69 2.72 3.37; H7 -0.29 3.31 2.52; C8 -2.17 3.06 3.54; H9 -2.31 4.13 3.71; H10 -2.60 2.50 4.39; H11 -2.73 2.77 2.64; O12 -0.55 1.35 3.06; C13 2.25 -0.64 4.21; H14 3.14 -0.66 4.86; H15 2.02 0.40 3.96; H16 1.40 -1.06 4.78; C17 2.48 -1.46 2.94; H18 3.33 -0.98 2.39; C19 2.85 -2.90 3.26; H20 2.04 -3.39 3.83; H21 3.77 -2.94 3.86; H22 3.03 -3.48 2.34; O23 1.33 -1.44 2.11; C24 -1.28 -3.34 3.51; H25 -1.82 -3.96 4.25; H26 -0.33 -3.00 3.95; H27 -1.04 -3.98 2.64; C28 -2.13 -2.15 3.09; H29 -3.08 -2.53 2.67; C30 -2.45 -1.22 4.25; H31 -3.06 -0.37 3.91; H32 -3.01 -1.76 5.03; H33 -1.52 -0.82 4.70; O34 -1.48 -1.43 2.04; N35 1.70 1.08 1.25; Ti(s) 0.51 1.95 -0.11; Ti(s) 1.32 -1.33 -0.06; Ti(s) -2.43 1.08 -0.15; Ti(s) -1.67 -1.87 0.01; N(s) -0.50 -0.02 0.03; N(s) 2.35 0.65 0.08"}}, "notes": ["Whatever has over nine atoms other than H is in a wider cell than the rest. Each energy is taken against its own cell's clean slab."], "doubts": ["Some of these results are doubtful; see the notes after them."], "notes_on_the_results": {"doubts": ["On a rigid slab the saddle has no imaginary mode, so its lowest one is left out of the rates.", "The minimum just after the top lies 0.22 eV below the products apart, so the way back from there is that much higher."]}, "run_times": ["a search for a fragment's poses with the learned potential PET-MAD (155 atoms): 1,256 s on 16 vCPUs (AMD EPYC).", "a search for a step's saddles with the learned potential PET-MAD (155 atoms): 1,697 s on 16 vCPUs (AMD EPYC).", "rev-vdW-DF2 search for a saddle and its ends in our DFT code, with the learned potential PET-MAD choosing the steps (155 atoms): 1,463 s on 16 vCPUs (AMD EPYC).", "rev-vdW-DF2 relaxation of a slab in our DFT code (120 atoms): 53 s on 16 vCPUs (AMD EPYC).", "rev-vdW-DF2 single point on a slab in our DFT code, with a search for lower electronic states, 3 runs (120 to 155 atoms): 85 to 949 s each on 16 vCPUs (AMD EPYC, Intel Xeon).", "r²SCAN+rVV10 single point on a slab in our DFT code, with a search for lower electronic states, 2 runs (120 to 155 atoms): 246 to 297 s each on 16 vCPUs (AMD EPYC, Intel Xeon).", "optB88-vdW single point on a slab in our DFT code, with a search for lower electronic states, 2 runs (120 to 155 atoms): 63 to 166 s each on 16 vCPUs (AMD EPYC, Intel Xeon).", "RPBE single point on a slab in our DFT code, with a search for lower electronic states, 2 runs (120 to 155 atoms): 45 to 62 s each on 16 vCPUs (AMD EPYC, Intel Xeon).", "searches for saddles and their ends with a learned potential, and not DFT (155 atoms): 23 s on one shared H100.", "rev-vdW-DF2 force constants of an adsorbate by finite differences in our DFT code, 6 runs (155 atoms): 973 to 1,423 s each on 16 vCPUs (AMD EPYC, Intel Xeon)."]}